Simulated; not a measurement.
{"formula": "UFe8Al4", "space_group": "I4/mmm", "property": "surface energy and work function", "of": {"face": "(1 0 1)", "terminations": ["Fe, with Al at 0.29 Å beneath it as cut", "UFe2Al2, with Fe at 1.18 Å beneath it as cut"]}, "method": {"name": "r²SCAN on a slab", "program": "dft", "known_error": "In our r²SCAN tests on four faces of Fe and Ni, work functions were 0.25 to 1.0 eV too low, and Fe's mean surface energy matched measurement; other magnets' are untested."}, "notes": ["The slab was started in the crystal's magnetic order, and no other was tried at the face.", "Its f electrons can settle in other orbitals than the crystal's, which isn't checked directly. In our tests that moved a metal's surface energy by about 0.1 J/m², and made an oxide's far too high.", "The surface stress is rough: in our test on one face of a metal, it went from 0.8 to 1.9 N/m with the mesh and the thickness.", "The moments are sizes, for each element's outermost atoms, however deep those lie. Each is within a sphere whose radius is about 0.4 of its atom's shortest bond, so a change in that bond at the face changes the value by that alone.", "The cut breaks 23.4 Fe–Al (2.62 to 2.74 Å), 14.0 Fe–Fe (2.42 to 2.49 Å), 14.0 U–Fe (3.08 to 3.28 Å), 9.4 Al–Al (3.04 Å) and 2.3 U–Al (3.01 Å) bonds per nm², for the two new faces together.", "The slab's two sides differ, so its energy and stress are their means, and any pair of numbers is in the order of the terminations.", "The slab is bare and stoichiometric. A learned potential (PET-OMat) chose its cut and starting positions, from which r²SCAN relaxed it, with its middle held. A reconstruction may have been missed, and no other thickness was tried.", "The values leave out spin–orbit coupling.", "The remaining notes are on the crystal's structure and ground state.", "r²SCAN puts the magnetic metals Cr, Fe and Co too low in energy beside many of their compounds, so one that has been made can seem unstable, most of all where that element is among its competing phases.", "A partly filled 5f shell has several states in r²SCAN, and a calculation can end in one that is up to 0.1 eV per atom above the lowest, with another gap and another ranking of the magnetic orders. In our tests, r²SCAN's volumes for metals with moments on uranium ran from 4% too small to 7% too large.", "DFT can miss strong correlation in the 5f bands of uranium, so the real states at the Fermi level may be quite different.", "r²SCAN can give a metal moments that are too large, or that the real one lacks, and can choose the wrong order."], "caution": "Some of these results are doubtful; see the notes after them.", "values": {"mean_surface_energy_J_per_m2": 1.94, "work_function_eV": [4.39, 3.98], "mean_tensile_surface_stress_averaged_over_directions_N_per_m": 0.2, "outer_atoms_move_out_from_slab_middle_A": [{"Fe": -1.17}, {"Fe": -0.05, "U": -0.36, "Al": -0.06}], "moment_within_spheres_of_topmost_atoms_μB": [{"Fe": 1.34, "U": 1.31}, {"Fe": 2.76, "U": 2.45}], "their_moment_within_spheres_in_the_crystal_μB": [{"Fe": 2.74, "U": 2.47}, {"Fe": 2.38, "U": 2.47}]}, "structure": {"cell": {"a": 8.633, "c": 4.843}, "sites": [["U", "2a", 0, 0, 0], ["Fe", "8f", 0.25, 0.25, 0.25], ["Fe", "8j", 0.2798, 0.5, 0], ["Al", "8i", 0.3492, 0, 0]], "relaxed_in": "r²SCAN", "starting_structure": "a calculated one from the Materials Project", "slab": {"atoms": 39, "thickness_A": 12.7, "surface_cell": {"a": 6.57, "b": 6.57, "gamma": 82.2}}}, "ground_state": {"method": "r²SCAN", "program": "dft", "energy_above_hull_meV_per_atom": 83, "magnetic_order": "ferrimagnetic"}, "notes_on_the_results": {"notes": ["Relaxing forms new U–Fe bonds of 2.09 Å in place of severed ones.", "It moves Fe atoms by up to 1.3 Å, so the values are of a face that has rearranged, and may no longer end as it was cut.", "The remaining notes are on the crystal's structure and ground state.", "The ground state's moments on uranium are the spins alone, without the orbital moments that spin–orbit coupling brings. The real moments on uranium, and their order, may be quite different, and in many such metals they vanish."]}, "run_times": {"this_property": ["The learned potential PET-OMat, first guess at the structure, which DFT may not use (13 atoms): 8 s on 4 vCPUs (AMD EPYC).", "The learned potential PET-OMat, screening and relaxations of candidate slabs, 3 runs (at most 96 atoms): from 80 s (1 face) to 6.0 min (12 faces) on 16 vCPUs (AMD EPYC), summing to 9.6 min.", "r²SCAN relaxation in a fixed cell, 3 runs (spin-polarised, cell with vacuum): from 5.2 min (39 atoms, 36 k-points, 6 steps) to 7.2 min (52 atoms, 24 k-points, 5 steps) on 16 vCPUs (Intel Xeon), summing to 19 min.", "r²SCAN single point, 6 runs (spin-polarised): from 1.8 min (13 atoms, 1,296 k-points) to 8.5 min (39 atoms, 81 k-points, cell with vacuum) on 16 vCPUs (Intel Xeon), summing to 34 min.", "Together these used 17 vCPU-hours.", "These runs were for 3 cuts of its faces together."]}}